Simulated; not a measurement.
{"formula": "C19H15NO3S", "space_group": "P-1", "property": "relaxed structure and formation energy", "method": {"name": "r²SCAN+rVV10", "program": "dft", "known_error": "On molecular and organic crystals with hydrogen in our tests, none with a Hubbard U, it put 14 formation energies 0.1 eV per atom below their measured enthalpies, and made volumes 5% too small, on average. Its competing phases and elements may have used any of our builds. Put on one zero, their energies agreed within 0.13 meV per atom in nine of ten, but about one magnetic run in fifty ended in another state."}, "notes": ["The hull is built from a list of measured and predicted phases of these elements, in the same method. Most of those were relaxed by a learned potential and then loosely by DFT, which in a few left the potential's cell as it was.", "The formation energy leaves out zero-point energy, which matters with so much hydrogen, and in our tests those of compounds rich in N–H bonds lay 0.06 to 0.19 eV per atom below their measured enthalpies.", "The cohesive energy is relative to free atoms, and not to free molecules.", "An organic compound can lie far above the hull and still keep, since its bonds change only over high barriers.", "The groups are judged by their atoms' distances, and leave out bonds to metals.", "A label such as C1 counts that element's sites, in the structure's order.", "The formation energy is relative to graphite, H₂ molecules, O₂ molecules, N₂ molecules and orthorhombic S₈.", "Our list of phases has no other structure of this formula, so none was compared."], "caution": "Some of these results are doubtful; see the notes after them.", "structure": {"cell": {"a": 7.465, "b": 7.887, "c": 12.569, "alpha": 86.8, "beta": 84.09, "gamma": 83.73}, "sites": [["C", "2i", 0.0805, 0.1999, 0.1027], ["C", "2i", 0.1148, 0.3425, 0.1562], ["C", "2i", 0.126, 0.1893, 0.9946], ["C", "2i", 0.1945, 0.4771, 0.1019], ["C", "2i", 0.1899, 0.9117, 0.6265], ["C", "2i", 0.2073, 0.3232, 0.9357], ["C", "2i", 0.2098, 0.6813, 0.2597], ["C", "2i", 0.2346, 0.6271, 0.1527], ["C", "2i", 0.2323, 0.0162, 0.5248], ["C", "2i", 0.2429, 0.4687, 0.9892], ["C", "2i", 0.2521, 0.3158, 0.8242], ["C", "2i", 0.2834, 0.8392, 0.2577], ["C", "2i", 0.2947, 0.4932, 0.4428], ["C", "2i", 0.2976, 0.9599, 0.3402], ["C", "2i", 0.32, 0.7548, 0.0913], ["C", "2i", 0.3257, 0.6008, 0.9275], ["C", "2i", 0.3315, 0.4458, 0.7662], ["C", "2i", 0.3649, 0.7553, 0.977], ["C", "2i", 0.3704, 0.5874, 0.8183], ["H", "2i", 0.0176, 0.0978, 0.1484], ["H", "2i", 0.0785, 0.3482, 0.2414], ["H", "2i", 0.0609, 0.8585, 0.6265], ["H", "2i", 0.1028, 0.0787, 0.9527], ["H", "2i", 0.1284, 0.1225, 0.5128], ["H", "2i", 0.183, 0.9908, 0.6955], ["H", "2i", 0.2233, 0.2039, 0.7851], ["H", "2i", 0.2374, 0.4308, 0.5161], ["H", "2i", 0.2959, 0.8071, 0.6359], ["H", "2i", 0.3628, 0.0677, 0.5224], ["H", "2i", 0.3678, 0.5974, 0.4629], ["H", "2i", 0.3659, 0.4375, 0.6807], ["H", "2i", 0.3815, 0.3991, 0.3956], ["H", "2i", 0.416, 0.9834, 0.1307], ["H", "2i", 0.4375, 0.6899, 0.7755], ["O", "2i", 0.2384, 0.9014, 0.4382], ["O", "2i", 0.356, 0.0977, 0.3216], ["O", "2i", 0.4262, 0.8772, 0.9246], ["N", "2i", 0.3486, 0.8792, 0.1556], ["S", "2i", 0.103, 0.5763, 0.3714]], "relaxed_in": "r²SCAN+rVV10", "before_relaxation": {"source": "a measured one from the Crystallography Open Database", "space_group": "P-1", "cell": {"a": 7.529, "b": 8.069, "c": 12.582, "alpha": 87.88, "beta": 84.38, "gamma": 85.27}, "sites": [["C", "2i", 0.0819, 0.2077, 0.1032], ["C", "2i", 0.1167, 0.3505, 0.1564], ["C", "2i", 0.126, 0.1946, 0.9956], ["C", "2i", 0.1952, 0.4814, 0.1018], ["C", "2i", 0.1982, 0.92, 0.6253], ["C", "2i", 0.207, 0.3255, 0.9361], ["C", "2i", 0.2107, 0.6891, 0.2589], ["C", "2i", 0.2362, 0.6322, 0.1522], ["C", "2i", 0.2378, 0.0219, 0.5244], ["C", "2i", 0.2429, 0.4703, 0.9889], ["C", "2i", 0.2515, 0.3153, 0.8247], ["C", "2i", 0.283, 0.8444, 0.2566], ["C", "2i", 0.2865, 0.5028, 0.4395], ["C", "2i", 0.2964, 0.9666, 0.3394], ["C", "2i", 0.3212, 0.7556, 0.091], ["C", "2i", 0.3259, 0.5989, 0.9267], ["C", "2i", 0.3304, 0.4416, 0.7666], ["C", "2i", 0.3657, 0.7533, 0.9764], ["C", "2i", 0.3697, 0.5828, 0.818], ["H", "2i", 0.0284, 0.1214, 0.1417], ["H", "2i", 0.0862, 0.3567, 0.2296], ["H", "2i", 0.0865, 0.8713, 0.623], ["H", "2i", 0.1028, 0.0995, 0.9614], ["H", "2i", 0.1437, 0.11, 0.5168], ["H", "2i", 0.1904, 0.9902, 0.6858], ["H", "2i", 0.2268, 0.2212, 0.79], ["H", "2i", 0.2426, 0.4448, 0.5035], ["H", "2i", 0.2923, 0.8334, 0.6315], ["H", "2i", 0.3507, 0.0716, 0.5253], ["H", "2i", 0.3562, 0.5902, 0.4578], ["H", "2i", 0.3576, 0.4332, 0.6932], ["H", "2i", 0.36, 0.4266, 0.3939], ["H", "2i", 0.4085, 0.969, 0.1354], ["H", "2i", 0.4259, 0.6668, 0.7787], ["O", "2i", 0.2471, 0.907, 0.4375], ["O", "2i", 0.3462, 0.1038, 0.3205], ["O", "2i", 0.428, 0.871, 0.9241], ["N", "2i", 0.3482, 0.8817, 0.1546], ["S", "2i", 0.0998, 0.5912, 0.3706]]}}, "values": {"formation_energy_eV_per_atom": -0.16, "energy_above_hull_meV_per_atom": 182, "cohesive_energy_eV_per_atom": 5.24, "band_gap_eV": 1.87, "gap_is_direct": false, "least_direct_gap_eV": 1.93, "density_g_per_cm3": 1.53, "volume_Å3_per_atom": 9.37, "magnetic_order": "none", "covalent_groups_of_non_metals_per_formula_unit": {"C19H15NO3S": 1}, "dimensions_of_bonding": 0, "is_polar": false, "nearest_neighbours_Å": {"H–N": 1.03, "C–H": 1.08, "C–O": 1.22, "C–N": 1.35, "C–C": 1.37, "C–S": 1.75}, "neighbours": {"C1, C2, C3, C11, C17 and C19": "1 H at 1.08 to 1.09 Å and 2 C at 1.37 to 1.41 Å (C–C–C 120 to 121°)", "C4, C6, C8, C10 and C16": "3 C at 1.39 to 1.47 Å", "C5": "3 H at 1.09 Å and 1 C at 1.51 Å", "C7": "2 C at 1.41 and 1.42 Å (106° apart) and 1 S at 1.75 Å", "C9": "2 H at 1.09 Å (108° apart), 1 O at 1.45 Å and 1 C at 1.51 Å (O–C–C 106°)", "C12 and C15": "1 N at 1.35 to 1.36 Å and 2 C at 1.40 to 1.47 Å", "C13": "3 H at 1.09 Å and 1 S at 1.81 Å", "C14": "2 O at 1.22 and 1.34 Å and 1 C at 1.47 Å", "C18": "1 O at 1.24 Å and 2 C at 1.44 and 1.47 Å", "H1, H2, H3, H4, H5, H6, H7, H8, H9, H10, H11, H12, H13 and H15": "1 C at 1.08 to 1.09 Å", "H14": "1 N at 1.03 Å, facing 1 O at 1.76 Å (N–H···O 166°)", "O1": "2 C at 1.34 and 1.45 Å (117° apart)", "O2 and O3": "1 C at 1.22 to 1.24 Å", "N": "1 H at 1.03 Å and 2 C at 1.35 and 1.36 Å (C–N–C 109°)", "S": "2 C at 1.75 and 1.81 Å (101° apart)"}, "lowest_mixture_of_other_formulas": [{"formula": "C", "share_of_atoms": 0.455}, {"formula": "H2O", "space_group": "R-3", "share_of_atoms": 0.231, "formation_energy_eV_per_atom": -1.067, "structure_is_from": "the Materials Project"}, {"formula": "CH4", "space_group": "I-43m", "share_of_atoms": 0.16, "formation_energy_eV_per_atom": -0.258, "structure_is_from": "the Materials Project"}, {"formula": "(NH4)2S", "space_group": "Fm-3m", "share_of_atoms": 0.106, "formation_energy_eV_per_atom": -0.377, "structure_is_from": "OQMD"}, {"formula": "(NH4)2S5", "space_group": "P2_1/c", "share_of_atoms": 0.048, "formation_energy_eV_per_atom": -0.3, "structure_is_from": "the Materials Project"}], "energy_above_that_mixture_meV_per_atom": 182}, "measured": ["Measured at an unlisted temperature: a = 7.529 Å, b = 8.069 Å, c = 12.582 Å, α = 87.88°, β = 84.38° and γ = 85.27° (Yugandar et al., Organic Letters, 2013; COD 1512578). The relaxed volume is 3.5% smaller. In the measured cell, the relaxed fractional coordinates put every atom but H within 0.13 Å of its measured place, and every H within 0.27 Å. A measured place of H is often rough, above all where it was found with X-rays, which hardly see H and put it too near the atom that it is bonded to."], "notes_on_the_results": {"notes": ["DFT reaches this structure both by itself and after a learned potential has taken the relaxation's first steps. No distortion of lower symmetry was looked for, except any that an order of spins or orbitals brings, so the crystal may be unstable against one.", "The strongest bonds, judged by their lengths, form separate C₁₉H₁₅O₃NS groups, and the shortest contact between those is H–O at 1.76 Å. Between atoms other than H it is O–N at 2.77 Å.", "No moments survive from a start with parallel spins.", "The band gap is indirect, from the zone-boundary point k = (0.5, 0.5, 0) to the zone-boundary point k = (0, 0, 0.5). The least direct gap lies at a point near k = (0.33, −0.42, 0.33). Here k is in the reciprocal axes of the conventional cell.", "In our tests on crystals of molecules, so narrow a gap in r²SCAN+rVV10 was typically 25 to 40% narrower than HSE06's, which may itself be too narrow."]}, "run_times": {"relaxation_and_ground_state": ["The learned potential PET-MAD, first guess at the structure, which DFT may not use (78 atoms): 31 s on 4 vCPUs (Intel Xeon).", "r²SCAN+rVV10 single point, 2 runs (78 atoms, spin-polarised): 18 s (12 k-points) and 20 s (18 k-points) on 16 vCPUs (AMD EPYC).", "r²SCAN+rVV10 relaxation, 5 runs (78 atoms): from 22 s (18 k-points, 2 steps) to 50 s (12 k-points, 15 steps) on 16 vCPUs, summing to 2.8 min.", "r²SCAN+rVV10 single point with band energies, 2 runs (78 atoms, 18 k-points): 29 s (bands at 65 k-points) and 31 s (bands at 53 k-points) on 16 vCPUs (AMD EPYC).", "Together these used 72 vCPU-minutes."]}}